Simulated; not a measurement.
{"formula": "BaMoO3", "space_group": "Pm-3m", "property": "electron–phonon coupling and superconductivity", "method": {"name": "An attempt at harmonic phonons and their coupling to the electrons by linear response in r²SCAN, without spin–orbit coupling, and then at the isotropic Eliashberg equations, with an assumed μ* of 0.13, the conventional value (arXiv:cond-mat/9604124), which we take at the phonons' root mean square energy", "program": "dft", "known_error": "In our tests on 39 superconductors it gave 0.3 to 5.5 times the measured transition temperature, and typically 1.3 times, on 20 its λ was typically 1.5 times the value inferred from experiment, and a few metals that hardly superconduct, or don't, got transitions of up to 12 K."}, "notes": ["The remaining notes are on the crystal's structure and ground state.", "Without a U, r²SCAN can turn an insulating oxide or halide with moments into a metal.", "r²SCAN can give a metal moments that are too large, or that the real one lacks, and can choose the wrong order."], "caution": "Some of these results are doubtful; see the notes after them.", "values": {"electron_phonon_coupling_lambda": null, "superconducting_temperature_K": null}, "structure": {"cell": {"a": 4.054}, "sites": [["Ba", "1a", 0, 0, 0], ["Mo", "1b", 0.5, 0.5, 0.5], ["O", "3c", 0, 0.5, 0.5]], "relaxed_in": "r²SCAN", "starting_structure": "a calculated one from the Materials Project"}, "ground_state": {"method": "r²SCAN", "program": "dft", "energy_above_hull_meV_per_atom": 0, "magnetic_order": "antiferromagnetic"}, "notes_on_the_results": {"notes": ["No value is given. The ground state has moments, which a run in PBEsol didn't keep, and this calculation is of the crystal without them.", "The run's numbers follow all the same. They may be far off.", "The DFT code relaxed the crystal again in r²SCAN, where its volume is 1.1% smaller. Linear response gave its harmonic phonons and their coupling to the electrons, on a mesh that stands for a supercell 12 Å wide. The electrons' smearing of 0.4 eV, with which the phonons were calculated, can hide a weak charge-density wave.", "Coupling: λ = 0.27, with 0.38 states per eV per atom at r²SCAN's Fermi level. The phonons that couple have a logarithmic mean of 33.5 meV and a root mean square of 45.2 meV, so λ⟨ω²⟩ = 546 meV². That product goes inversely as the mass of the atoms that move, so it weighs light atoms most, and compares the strength of scattering only between crystals of like masses. The highest phonon is 72.9 meV.", "Phonons under 36.4 meV give half of λ. By wavevector, the 34% of the zone that couples most strongly gives half. The three lowest of the 15 branches give 20%. By the atoms that move, Ba gives 0.05, Mo gives 0.06 and O gives 0.16.", "Transition: the isotropic Eliashberg equations give none down to 0.1 K with an assumed repulsion of μ* = 0.13, or even 0.10.", "The coupling makes the electrons 1 + λ = 1.27 times as heavy, and with that their heat capacity over the temperature is γ = 5.64 mJ/(mol K²) per formula unit. The bands alone give a plasma energy of E = 5.4 eV and a Fermi speed of v = 0.62 × 10⁶ m/s, in the mean over directions. With no isotropic transition, no gap, penetration depth or coherence length is given.", "With an eighth of the points on the mesh for the Fermi surface, λ comes out 2% lower. The full mesh's density of states is within 3% of the converged one. The phonons' own mesh wasn't refined. The phonons were calculated directly at none of the wavevectors that would double the primitive cell, so an instability there could be missed.", "The remaining notes are on the crystal's structure and ground state.", "In its magnetic order, a distortion strains the crystal by up to 1.0%, which is averaged out in the structure that is given."]}, "run_times": {"this_property": ["r²SCAN single point, 2 runs (5 atoms): 4 s (128 k-points) and 6 s (1,372 k-points) on 4 vCPUs (AMD EPYC).", "r²SCAN relaxation (5 atoms, 9×9×9 k-mesh, 4 steps): 7 s on 4 vCPUs (AMD EPYC).", "r²SCAN DFPT electron–phonon coupling with its ground state, Boltzmann resistivity and Eliashberg equations (5 atoms, 9×9×9 k-mesh, 3×3×3 q-mesh, 24×24×24 fine k- and q-mesh): 13 min on 16 vCPUs (AMD EPYC).", "Together these used 3.5 vCPU-hours."]}}